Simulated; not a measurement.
{"what": "The least recoil energy that knocks HfBr₃ off a surface, as in sputtering and in the ion step of plasma atomic layer etching", "surface": "bare amorphous HfO₂, then modified (added HBr: 9 in the cell, or 7.5 per nm²)", "kick": "It's given to the group HfBr₃, led by its Hf, along the outward normal. All its atoms get the same velocity, whereas a real collision usually hits one. Of a recoil of the Hf alone, only 43% would be the motion of the group as a whole, so its threshold could be quite different.", "series": "Other records change the material, its ending, the modifier, its coverage, the kicked atoms or the angle.", "method": "Born–Oppenheimer molecular dynamics in plane-wave PAW DFT, with r²SCAN in VASP, a cutoff of 400 eV and no dipole correction. It has Γ alone, Gaussian smearing of 0.08 eV, whose free energy it follows, and the PAW files Br, H, Hf_pv and O.", "search": "The kicked atoms are given one common velocity, and the rest start still, at 0 K. Velocity Verlet moves them on VASP's forces, with no thermostat and a time step that keeps each move under about 0.1 Å. As bonds stretch, the electrons are solved again from spin-polarised starts, and a lower state is taken. A trial near the threshold then goes back to about where that state became the lower. The energy that it still gains is added to the outward motion of the kicked atoms and their ligands. A trial ends once the leading atom has turned back, or has come clear, with whatever it carries, by 2.5 Å more than the covalent radii's sum and at least 4 Å, or by 0.8 Å less once it's over the whole slab and pulled by under 0.2 eV/Å. One that does neither in 1.6 ps or 700 steps, or that nears the slab's next image, counts as not leaving. One that is clear counts as leaving if it has energy to spare. That is its kinetic energy along the normal, less the binding that remains and the numerical drift of the total energy, of which a hot molecule, or one with atoms that weren't kicked, is charged only its rise's share. The binding comes from the slab and the fragment calculated apart, each neutral and as it stands. Kicks are tried until one that takes it off and one that doesn't lie within 6%. That assumes that a stronger kick never does less, which can fail where the atom runs into others or can take them with it. Where that seemed likely, a weaker kick was tried too.", "limits": "This is one site and one direction, and counts only the first flight. What leaves is taken to be neutral, and the electrons stay in their lowest state that was found. Their total spin is free to change, which a real flight may be too quick for, and would then cost more. There are no vibrations, which would spread the threshold, and no spin–orbit coupling, which would lower it for a heavy open-shell atom. It isn't the ion energy at which sputtering begins, since an ion passes on only part of its energy, and that has to be turned outwards.", "check_against_measurements": "Three thresholds in r²SCAN were checked against electron-beam damage. A threshold's largest part is the energy to free an atom, which was checked by 24 elements' cohesive energies, without zero-point or spin–orbit terms. In r²SCAN those are a mean of 0.36 eV (6%) off, and the differences between elements 0.51 eV (25%), of which 94% have the right sign. The three thresholds meet the marks that were set beforehand, and those differences miss theirs, of 20%. Neither check has a surface of this sort, so it's unchecked.", "slab": "Hf₂₈Br₉H₁₅O₅₉, over 119 Å². The slab was cut from a glass that the learned potential PET-MAD-S 1.6 quenched from the melt, and that r²SCAN+rVV10 relaxed to zero stress. Its lower part is held, and carries three split water molecules. That potential placed the water, and annealed the slab, and r²SCAN+rVV10 then chose among several forms. Of the surface before its modification: This is one patch of 1.2 nm² of one glass, whose sites differ from each other and from other patches'. The modified layer is the lowest, in r²SCAN+rVV10 in our DFT code, of those that learned potentials proposed after 11,784 trial structures. A plasma leaves a layer that is less ordered, and often thicker. Its lattice is r²SCAN+rVV10's, from our DFT code. Its free atoms were relaxed in r²SCAN in VASP, to a largest force of 0.03 eV/Å.", "threshold_in_r²SCAN": {"eV": 3.43, "between_eV": [3.397, 3.584], "found": "where the spare energy vanishes, by interpolation", "the_Hf_leaves_just_above_it_as": "HfBr₃(OH)"}, "the_kicked_atoms": {"about": "In r²SCAN, before the kick. Bonds are judged by distance, up to 1.25 times the covalent radii's sum, but none is counted between a compound's cations, and only one for an H on a non-metal. Bader's charges scatter by about 0.1 e between like atoms.", "kicked_mass_Da": 418.2, "depth_of_the_Hf_under_the_highest_atom_Å": 1.29, "bonds_to_the_rest_Å": {"Hf–Br": [2.79, 2.96], "Hf–O": [2.08]}, "bonds_within_the_group_Å": {"Hf–Br": [2.46, 2.48, 2.56]}, "Bader_charges_e": {"the_kicked_Hf": 2.28, "the_whole_group": 0.58, "mean_of_the_atoms_that_hold_it": {"Br": -0.66, "O": -1.33}}, "the_slab's_gap_on_these_k_points_eV": 3.97}, "frozen_removal_energy": {"about": "The energy to take the kicked atoms far away with every atom frozen, theirs and the slab's, as single points on the r²SCAN structure. The slab and the free atoms are each neutral, and each the lowest that a few starting spins led to. The other methods start from r²SCAN's electronic states, and only rVV10 has long-range dispersion. Nothing relaxes, so it's more than a desorption energy.", "eV": {"r²SCAN": 6.9, "r²SCAN+rVV10": 7.32, "PBEsol": 6.84, "RPBE": 5.59, "HSE06": 6.89}, "the_methods": "agree that it costs energy", "spread_eV": 1.73, "spread_%_of_r²SCAN's": 25.1, "moments_in_r²SCAN_μB": {"free HfBr₃": 1, "the slab that is left": 1.0}}, "trials_in_r²SCAN": [{"kick_eV": 3.397, "outcome": "HfBr₃(OH) comes clear, but would fall back", "after_fs": 696, "steps_calculated": 465, "highest_rise_of_the_group's_centre_Å": 3.17, "binding_that_remains_eV": 0.13, "spare_eV": -0.12, "drift_of_the_total_energy_%_of_the_kick": 9.1}, {"kick_eV": 3.584, "outcome": "HfBr₃(OH) leaves", "after_fs": 513, "steps_calculated": 342, "highest_rise_of_the_group's_centre_Å": 3.45, "kinetic_energy_along_the_normal_eV": 0.57, "binding_that_remains_eV": 0.08, "spare_eV": 0.46, "drift_of_the_total_energy_%_of_the_kick": 7.2}, {"kick_eV": 5.974, "outcome": "HfBr₃(OH) leaves", "after_fs": 298, "steps_calculated": 200, "highest_rise_of_the_group's_centre_Å": 3.72, "kinetic_energy_along_the_normal_eV": 2.85, "binding_that_remains_eV": 0.12, "spare_eV": 2.69, "drift_of_the_total_energy_%_of_the_kick": 4.1}, {"kick_eV": 9.957, "outcome": "HfBr₃(OH) leaves", "after_fs": 162, "steps_calculated": 108, "highest_rise_of_the_group's_centre_Å": 2.97, "kinetic_energy_along_the_normal_eV": 6.76, "binding_that_remains_eV": 0.11, "spare_eV": 6.59, "drift_of_the_total_energy_%_of_the_kick": 2.1}], "the_slowest_flight_that_left": {"about": "In r²SCAN, after the kick of 3.584 eV. The rise, the kinetic energy and the pull are along the normal, for the centre of mass of the kicked atoms with any ligands that hung on them, less any that have broken away. Their moment is that within the PAW spheres, which hold only part of it.", "columns": ["fs", "rise_Å", "kinetic_energy_eV", "the_cell's_potential_energy_eV", "pull_back_eV_per_Å", "moment_μB"], "rows": [[41.8, 0.51, 2.67, 0.64, 2.38, 0.0], [91.3, 1.01, 1.81, 1.53, 2.26, 0.0], [154.3, 1.5, 1.1, 2.0, 1.77, 0.0], [235.3, 2.0, 0.63, 2.06, -0.09, 0.0], [329.8, 2.5, 0.54, 2.39, -0.22, 0.0], [424.3, 3.0, 0.54, 1.84, 0.38, 0.0]], "hardest_pull_eV_per_Å": 2.47, "at_a_rise_of_Å": 0.44, "as_HfBr₃(OH)_comes_clear": {"angle_from_the_normal_deg": 16, "kinetic_energy_of_its_sideways_motion_eV": 0.05, "kinetic_energy_of_its_rotation_and_vibration_eV": 0.53, "kinetic_energy_of_the_slab_eV": 0.7, "largest_move_of_an_atom_of_the_slab_Å": 2.5}}, "tests_of_the_method": {"The frozen removal energy in r²SCAN on a shifted 2×2 mesh": {"eV": 6.92, "difference_eV": 0.02, "difference_%": 0.3}}, "structure": {"about": "In Å, with atoms counted from 0.", "cell": [[11.045, 0.0, 0.0], [-0.301, 10.819, 0.0], [0.0, 0.0, 28.3]], "symbols": ["O", "O", "O", "Hf", "Hf", "O", "O", "O", "Hf", "O", "Hf", "Hf", "O", "O", "O", "O", "O", "Hf", "O", "Hf", "Hf", "O", "O", "O", "O", "O", "O", "Hf", "O", "O", "Hf", "O", "Hf", "Hf", "O", "Hf", "O", "O", "O", "Hf", "O", "H", "H", "O", "H", "H", "O", "H", "H", "O", "Hf", "O", "O", "O", "O", "O", "Hf", "Hf", "O", "O", "Hf", "O", "O", "Hf", "O", "O", "Hf", "O", "Hf", "O", "O", "Hf", "O", "O", "O", "Hf", "O", "O", "O", "Hf", "H", "Br", "Br", "Br", "H", "Br", "H", "Br", "Br", "O", "O", "Hf", "O", "O", "O", "O", "Hf", "Hf", "Hf", "O", "O", "O", "H", "Br", "H", "Br", "Br", "H", "H", "H", "H"], "positions": [[4.261, 1.958, 4.916], [9.528, 8.735, 4.066], [10.165, 4.413, 4.75], [1.026, 4.792, 4.981], [-0.088, 9.996, 4.558], [4.146, 7.474, 2.655], [6.901, 8.256, 4.61], [1.971, 3.436, 3.627], [3.057, 7.979, 4.209], [5.046, 4.194, 6.951], [2.333, 1.742, 4.914], [5.618, 2.347, 6.356], [9.872, 0.572, 5.287], [7.57, 2.533, 5.751], [1.544, 9.102, 3.87], [0.983, 5.385, 6.872], [2.018, 6.307, 4.3], [8.725, 8.243, 5.782], [9.403, 6.454, 6.39], [8.717, 4.309, 6.109], [5.617, 9.168, 6.042], [10.53, 9.066, 6.431], [4.279, 2.08, 8.061], [5.564, 0.263, 6.567], [1.72, 0.124, 5.932], [3.958, 7.954, 6.117], [6.887, 7.56, 6.973], [8.797, 1.012, 6.78], [7.66, 9.826, 6.836], [9.74, 2.813, 7.216], [-0.152, 6.857, 7.828], [7.726, 4.499, 7.956], [0.732, 10.249, 7.7], [0.517, 3.438, 7.92], [1.548, 3.061, 6.13], [6.206, 5.764, 7.69], [1.466, 8.172, 7.661], [6.846, 1.814, 8.203], [5.192, 9.052, 8.168], [3.387, 7.977, 8.179], [6.962, 5.309, 5.578], [6.879, 6.044, 4.958], [6.892, 8.544, 3.691], [1.034, 0.885, 3.479], [0.503, 1.544, 3.021], [2.618, 3.776, 3.006], [4.565, 9.685, 4.312], [4.377, 10.627, 4.22], [3.936, 6.808, 2.0], [4.178, 6.154, 8.317], [4.028, 3.962, 8.796], [9.387, 8.117, 8.728], [10.008, 0.19, 8.203], [10.335, 5.06, 8.644], [5.759, 4.335, 9.598], [2.804, 10.172, 8.54], [5.24, 0.333, 8.628], [7.327, 8.683, 8.773], [1.026, 1.507, 8.428], [3.78, 2.764, 10.69], [7.376, 3.192, 9.613], [-0.027, 3.154, 10.253], [0.427, 6.926, 9.948], [7.622, 5.937, 15.007], [6.733, 6.863, 9.482], [0.47, 9.933, 9.723], [10.684, 1.09, 9.931], [8.287, 4.771, 10.658], [10.285, 5.125, 10.628], [8.798, 1.788, 10.209], [2.047, 4.039, 9.136], [10.067, 8.594, 10.623], [5.647, 1.832, 13.947], [1.379, 1.234, 11.258], [0.925, 5.073, 11.76], [1.91, 3.414, 11.099], [9.528, 6.822, 11.5], [3.296, 5.309, 10.947], [0.868, 8.685, 11.882], [1.965, 6.807, 11.447], [0.731, 9.072, 12.788], [5.867, 5.017, 12.806], [11.142, 10.857, 14.069], [9.411, 4.329, 13.584], [4.141, 5.262, 11.438], [6.904, 3.776, 16.183], [1.117, 0.973, 12.197], [2.82, 3.01, 13.591], [9.53, 6.796, 16.296], [4.435, 0.207, 10.481], [6.716, 10.457, 9.544], [2.344, 10.057, 10.628], [6.469, 1.861, 11.152], [7.943, 8.632, 10.835], [2.98, 8.151, 10.273], [7.655, 7.226, 13.375], [7.548, 6.575, 11.335], [7.579, 11.066, 11.237], [4.654, 1.543, 11.985], [9.542, 10.506, 11.201], [8.564, 1.238, 13.155], [2.996, 10.761, 12.529], [8.673, 2.216, 13.242], [6.231, -0.953, 12.948], [6.455, 1.317, 14.122], [5.852, 7.318, 16.064], [2.83, 7.155, 13.771], [5.678, 2.613, 14.541], [2.404, 10.789, 13.307], [9.396, 0.845, 13.543], [7.412, 8.152, 13.564]], "held_atoms": [0, 1, 2, 3, 4, 5, 6, 7, 8, 9, 10, 11, 12, 13, 14, 15, 16, 17, 18, 19, 20, 21, 22, 23, 24, 25, 26, 27, 28, 29, 30, 31, 32, 33, 34, 35, 36, 37, 38, 39, 40, 41, 42, 43, 44, 45, 46, 47, 48], "kicked_atoms": [63, 85, 88, 105], "direction_of_the_kick": [0, 0, 1], "moves_of_over_0.2_Å_by_the_end_of_the_trial_at_3.584_eV": {"Hf 63": [0.29, 0.02, 3.68], "O 72": [-0.09, 1.59, -0.83], "Br 81": [0.11, 2.03, 0.5], "Br 83": [-0.97, -0.35, 0.17], "H 84": [0.08, 0.09, -0.26], "Br 85": [-0.15, 0.03, 2.29], "Br 88": [0.67, -1.18, 3.36], "O 95": [0.3, -0.85, 3.46], "O 100": [0.52, -0.02, -0.31], "H 102": [0.18, -0.13, 0.04], "Br 103": [0.14, 0.73, 0.36], "H 104": [0.08, 2.35, -0.85], "Br 105": [0.71, -0.01, 4.22], "Br 106": [-0.51, -0.12, 0.21], "H 107": [-0.62, 1.12, -0.66], "H 109": [0.42, -0.08, -0.2], "H 110": [0.24, -1.31, 2.49]}}, "run_times": ["r²SCAN relaxation in VASP (111 atoms): 880 s on 32 vCPUs (Intel Xeon).", "single point in VASP (r²SCAN), 8 runs (105 to 111 atoms): 107 to 782 s each on 32 vCPUs (AMD EPYC, Intel Xeon).", "single points of a free atom or molecule in VASP, in several spin states (r²SCAN), 5 runs (4 to 6 atoms): 170 to 223 s each on 16 vCPUs (AMD EPYC, Intel Xeon).", "a leg of a r²SCAN trajectory in VASP, 10 runs (111 atoms): 1,617 to 4,781 s each on 32 vCPUs (AMD EPYC, Intel Xeon).", "single points in VASP (r²SCAN, r²SCAN+rVV10, PBEsol, RPBE), 2 runs (107 to 111 atoms): 205 to 758 s each on 32 vCPUs (AMD EPYC, Intel Xeon).", "single points of a free atom or molecule in VASP, in several spin states (r²SCAN, r²SCAN+rVV10, PBEsol, RPBE) (4 atoms): 281 s on 16 vCPUs (Intel Xeon).", "r²SCAN single point in VASP, with Bader's charges by critic2 (111 atoms): 134 s on 32 vCPUs (Intel Xeon).", "single points in VASP (r²SCAN, HSE06), 2 runs (107 to 111 atoms): 828 to 1,871 s each on 32 vCPUs (Intel Xeon).", "single points of a free atom or molecule in VASP, in several spin states (r²SCAN, HSE06) (4 atoms): 321 s on 16 vCPUs (AMD EPYC)."]}